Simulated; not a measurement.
{"formula": "BaAg3Au", "space_group": "I4mm", "property": "optical response and colour of a metal", "method": {"name": "r²SCAN", "program": "dft", "known_error": "In our tests on 21 metals, its reflectance near 633 nm missed the measured one by 4 percentage points in the median, but by 19 to 28 in copper, TiN and AuAl₂, and in an earlier test by 38 in VN."}, "notes": ["The spectrum is that of independent particles, without local fields or spin–orbit coupling. The free electrons' damping isn't calculated, but taken as 0.1 eV. The transitions between bands are smeared by 0.1 eV, and their lifetimes, which would smooth peaks and dips, are left out.", "A reflectance is a flat surface's at normal incidence, and the colour is that of its mirror reflection in daylight. They and ε are means over polarisations. The film is free-standing and has that mean ε, and the sunlight is AM1.5G. The sphere is far smaller than the wavelength, and a value for a range is a mean over photon energy.", "r²SCAN puts the filled d bands of Ag and Au too high, so any transitions from them begin too low, in a true metal by some tenths of an eV.", "The lowest plasmon is taken as the first energy at which ε₁ rises through zero with an ε₂ under 2, or under 5 if that zero is sharp. The strongest peak of energy loss can lie far higher."], "structure": {"cell": {"a": 4.54, "c": 11.905}, "sites": [["Ba", "2a", 0, 0, 0], ["Ag", "2a", 0, 0, 0.3776], ["Ag", "4b", 0, 0.5, 0.2451], ["Au", "2a", 0, 0, 0.6057]], "relaxed_in": "r²SCAN", "starting_structure": "a calculated one from the Alexandria database"}, "values": {"unscreened_plasma_energy_of_free_electrons_eV": 4.49, "least_unscreened_plasma_energy_over_polarisations_eV": 4.07, "polarisation_of_plasmon_and_onset": "across c", "lowest_plasmon_eV": 7.63, "interband_onset_eV": null, "reflectance_percent": {"450 nm": 52, "550 nm": 59, "633 nm": 61, "650 nm": 62}, "permittivity_at_633_nm": {"ε1": -7.1, "ε2": 9.5}, "interband_ε2": {"0.5 eV": 24, "0.75 eV": 45, "1 eV": 48, "1.25 eV": 27, "1.5 eV": 14, "2 eV": 9.1, "3 eV": 5.3, "5 eV": 5.1}, "plasmonic_quality_−ε1/ε2_at_633_nm": 0.74, "colour_CIELAB": {"L*": 81, "a*": 0, "b*": 6, "C*": 6}, "sunlight_absorbed_by_an_opaque_piece_percent": 36, "daylight_through_a_10_nm_film_percent": 43, "width_of_hyperbolic_range_eV": 0.0, "absorption_of_a_small_sphere_in_water_um2_per_um3": {"400 to 700 nm": 36, "700 to 1350 nm": 5.9}, "mean_interband_ε2_from_800_to_2500_nm": 34}, "ground_state": {"method": "r²SCAN", "program": "dft", "energy_above_hull_meV_per_atom": 56, "magnetic_order": "none"}, "notes_on_the_results": {"notes": ["The free electrons' plasma energy is 4.49 eV (4.7 across c and 4.1 along c). The plasmon is given for light polarised across c, where the crystal conducts best. That polarisation's ε₁ first rises through zero at 3.75 eV, but with an ε₂ of 4.7 that is too damped to count as a plasmon. With such a loss a zero counts only if its width is under a fifth of its energy, and this one's width is 2.57 eV. The lowest zero that is sharp, or has little loss, is the plasmon at 7.63 eV. By axis, the lowest plasmons are: 7.63 eV (a zero at 3.75 eV is too damped) across c and 7.53 eV (a zero at 0.50 eV is too damped) along c.", "Up to 8 eV, the mean ε₂ of the transitions between bands has local peaks of 52 at 0.9 eV and 5.5 at 5.1 eV. For light polarised across c, the ε₂ of the transitions between bands is already over 1 at 0.3 eV, the lowest energy that is looked at, so no onset is given. A clear window, in which it stays under 1 just above the plasmon, is looked for only where the plasmon lies under 5 eV.", "At 633 nm, by axis, ε is −4.2 + 10i across c and −13 + 7.7i along c. Depending on the polarisation, it reflects 53% across c and 77% along c, a contrast of 24 points.", "Between 0.5 and 5 eV, a small sphere of it in water absorbs with its most prominent peak at 3.24 eV, where its cross-section for each volume is 70 μm² per μm³ and ε is −1.3 + 3.0i for the polarisation that absorbs most. The sphere's plasmon needs ε₁ near −3.5 and a small ε₂.", "From 4.09 eV to 4.61 eV, ε₁ is negative for one polarisation and positive for another, and that is the widest of several such stretches. But to count as hyperbolic it has to be larger in size than ε₂ in both, and no such range is 0.05 eV wide. Within that stretch it comes nearest at 4.40 eV, where ε is −0.48 + 4.7i across c and 1.6 + 3.6i along c."]}, "run_times": {"this_property": ["r²SCAN single point with independent-particle optics (5 atoms, 512 k-points, 84 bands, k·p interpolation between the k-points): 60 s on 4 vCPUs (AMD EPYC)."]}}